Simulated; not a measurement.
{"formula": "HfNbAu6", "space_group": "C2/m", "property": "Bader charges", "method": {"name": "r²SCAN, with Bader's analysis of the density", "program": "our DFT code", "known_error": "In our tests on over 100 crystals, our DFT code's and VASP's mean charges of an element differed by 0.01 e in the median, and by about 0.3 e at most, in perchlorates, where our DFT code's match a calculation with all the electrons."}, "notes": ["Sites are numbered by element in the order of the structure's list, and are given only where an element's atoms differ by 0.05 e or more.", "A Bader charge is not an oxidation state: in a salt it's usually smaller, and in an alloy it also counts how the atoms share the space.", "Our own script averages the atoms' charges, and gives any maximum of the density on a bond between two like atoms of a non-metal or metalloid to those atoms.", "Electrons between the atoms, as in an electride, count as an atom's unless the density has a maximum there.", "The values leave out spin–orbit coupling."], "structure": {"cell": {"a": 8.666, "b": 4.351, "c": 8.671, "beta": 119.92}, "sites": [["Hf", "2a", 0, 0, 0], ["Nb", "2d", 0, 0.5, 0.5], ["Au", "4i", 0.1269, 0, 0.3771], ["Au", "4i", 0.2474, 0, 0.7488], ["Au", "4i", 0.3772, 0, 0.1271]], "relaxed_in": "r²SCAN", "starting_structure": "a calculated one from the Alexandria database"}, "values": {"mean_charges_e": {"Hf": 1.94, "Nb": 1.52, "Au": -0.58}, "charges_of_unlike_sites_e": {"Au1": -0.6, "Au2": -0.45, "Au3": -0.68}, "mean_basin_volumes_Å3": {"Hf": 12.8, "Nb": 13.7, "Au": 19.2}}, "ground_state": {"method": "r²SCAN", "program": "our DFT code", "energy_above_hull_meV_per_atom": 95, "magnetic_order": "none"}, "run_times": {"this_property": ["Our DFT code, r²SCAN single point with Bader charges (8 atoms, 720 k-points): 36 s on 16 vCPUs (Intel Xeon)."]}}